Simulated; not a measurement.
{"material": "amorphous SiO₂/largely crystalline HfO₂ with an oxide layer of 75% Ga and 25% Te", "family": "dipole layers between amorphous silica and largely crystalline hafnia", "design": {"dopant": "Te", "codopant": "Ga", "share": 75}, "added_cations_1e14_per_cm2": {"Ga": 5.44, "Te": 1.81}, "method": "Learned potentials made this structure. NEP89 quenched the two films, and PET-MAD relaxed them, and then, with every mass set to 25 u, melted the middle of the stack at 5000 K, held it at 3200 K for 4.5 ps, cooled it to 1400 K in 9 ps and then to 100 K, and relaxed it. r²SCAN at 500 eV (PAW, Γ point, dipole correction) then relaxed it for up to 12 steps, towards 0.12 eV/Å. Atoms tagged 0 stayed where the potentials put them, and those tagged 2 moved as one body. The undoped stacks' and crystalline oxides' values were calculated beforehand in the DFT code, with the same PAW files. A threshold shift is the vacuum step of a blank, which is the same stack with a layer of HfO₂, less this stack's.", "check_against_measurements": "This method missed its check: for six elements, differences between mean shifts were 0.32 V off, where 0.25 was allowed and predicting no change gives 0.44. That supports a large change's direction, and not its size. The other quantities are unchecked. No measured shift was compared for Ga. No measured shift was compared for Te.", "limits": "There is no silicon channel, gate metal or fixed charge, and the layer was put at the interface by hand. The potentials have no explicit long-range electrostatics. PET-MAD's energies favour large dipoles more than r²SCAN's do, so it probably exaggerates differences between layers. The slab's free faces can set its gap. The melt's height is fixed by an assumed volume for each oxide, which the added thickness mostly repeats.", "note": "This is one small glass. Its step scatters from glass to glass by 0.6 to 1.2 V, depending on the layer, so only the mean of many is a prediction. A state's shares are as the DFT code divides it among the atoms, and another division would give other shares.", "zero_of_the_shifts": "The blank only adds HfO₂ to HfO₂, which should shift nothing, yet its vacuum step lies 0.26 ± 0.05 V from that of the stack with no layer, for an unknown cause. So the zero of these shifts is unsure by about that much, and those from the blank were mostly more negative than the measured ones. This layer's mean shift is negative from the blank and positive from the stack with no layer, so the calculation doesn't show which way it moves a threshold.", "threshold_shift_of_all_cells_V": {"mean": -0.071, "standard_error": 0.067, "cells": 128, "mean_from_the_stack_with_no_layer": 0.193}, "r2SCAN": {"vacuum_step_hafnia_less_silica_eV": -1.752, "slab_gap_eV": 3.997, "highest_filled_state_shares": {"Si": 0.01, "O": 0.81, "Hf": 0.01, "Ga": 0.02, "Te": 0.15}, "lowest_empty_state_shares": {"Si": 0.02, "O": 0.44, "Hf": 0.01, "Ga": 0.02, "Te": 0.52}, "threshold_shift_V": 0.379, "largest_force_left_eV_per_angstrom": 0.065, "dopants": {"Ga": {"effective_coordination_number": 4.09, "oxygen_bond_angstrom": 1.857, "share_of_its_oxygens_on_Si": 0.4, "share_of_its_oxygens_on_Hf": 0.5}, "Te": {"effective_coordination_number": 3.16, "oxygen_bond_angstrom": 1.912, "share_of_its_oxygens_on_Si": 0.5, "share_of_its_oxygens_on_Hf": 0.0}}, "Si_O_Si_bridges": 42, "oxygens_on_one_Si": 12, "O_O_bonds": 0}, "structure_from_the_learned_potentials": {"cell_angstrom": [10.5, 10.5, 29.0], "elements": "Si Si Si O Si O Si O O O O Si Si Si Si O O Si O Si Si O O Si O Si O O Si O O Si O Si O Si Si O Si Si Si O O O O O O O O Si O O O O Si O O O O O O O O O O O O O O O O O O Hf Hf O O O O O O O O O Hf O O O O O O O O Hf O O O Hf O Hf O O Hf O Hf Hf Hf O O O Hf O O Hf Hf O O Hf O O Hf Hf O O O Hf Hf O O Hf Hf O Hf O O O O Hf Hf O O Hf O O O Ga O Ga O O Ga O Ga O Te O O O O O O Ga Ga O Te", "tags": "101111000111011101011101101001101000010001110000010101001001000001010111211112112111222122212111221211221122222222112222112121111211212112121221111111111111111111111", "positions_angstrom": [[1.859, 7.397, 11.176], [4.583, 10.281, 6.262], [5.67, 5.868, 11.192], [8.265, 2.283, 11.915], [6.913, 10.032, 15.783], [8.363, 4.105, 10.194], [7.96, 3.932, 8.648], [3.571, 0.845, 5.504], [2.392, 4.998, 7.766], [4.392, 9.935, 12.453], [5.799, 6.786, 9.845], [8.04, 7.076, 12.018], [2.43, 1.911, 6.021], [4.713, 0.586, 11.35], [4.315, 3.224, 10.529], [3.568, 0.519, 10.124], [4.439, 0.126, 7.865], [1.59, 4.336, 11.689], [9.932, 1.533, 7.521], [9.154, 3.581, 11.484], [7.969, 0.814, 11.26], [4.007, 5.298, 15.307], [4.771, 2.489, 9.043], [3.309, 9.167, 13.451], [4.525, 2.157, 11.761], [3.667, 1.329, 8.667], [2.876, 6.868, 9.972], [2.744, 3.464, 5.593], [8.448, 7.494, 6.819], [6.939, 8.218, 12.296], [6.357, 0.486, 11.045], [3.612, 7.319, 6.55], [1.336, 5.958, 11.76], [7.721, 10.218, 6.081], [0.664, 5.128, 5.901], [2.115, 6.365, 8.598], [6.062, 6.389, 8.288], [0.232, 3.57, 11.138], [2.249, 4.91, 6.142], [8.604, 1.15, 8.374], [9.87, 1.815, 5.917], [5.386, 4.377, 10.676], [0.661, 8.24, 10.401], [8.904, 7.102, 10.64], [9.361, 3.34, 5.58], [0.924, 1.578, 5.452], [7.606, 2.42, 8.19], [9.434, 7.773, 8.097], [8.337, 8.736, 5.779], [10.081, 7.352, 9.537], [4.711, 6.505, 7.428], [2.796, 3.838, 10.665], [7.852, 10.403, 7.694], [8.658, 10.32, 12.288], [9.651, 4.77, 6.323], [9.295, 4.494, 7.896], [0.558, 6.136, 9.054], [6.132, 10.405, 5.736], [3.072, 6.178, 5.493], [9.132, 4.348, 12.954], [4.128, 8.732, 5.963], [7.008, 7.414, 7.513], [8.808, 6.131, 5.989], [6.715, 4.896, 8.278], [2.352, 7.602, 7.559], [7.268, 0.504, 17.034], [8.712, 0.802, 5.338], [2.353, 8.387, 12.368], [2.51, 1.845, 7.648], [8.852, 0.797, 9.903], [4.592, 6.288, 12.312], [6.581, 6.475, 14.756], [8.69, 1.634, 23.589], [3.075, 6.887, 19.569], [8.593, 10.329, 19.521], [8.72, 4.979, 15.55], [1.271, 8.337, 16.233], [8.66, 3.385, 21.635], [9.763, 3.271, 18.032], [1.744, 3.371, 18.046], [1.006, 8.62, 23.662], [4.488, 8.491, 19.991], [6.891, 3.435, 18.026], [1.658, 6.692, 18.075], [4.815, 5.122, 22.119], [8.694, 8.627, 23.598], [8.657, 10.374, 21.643], [4.384, 3.897, 17.892], [5.934, 3.376, 21.822], [3.444, 1.627, 23.601], [8.663, 6.884, 21.633], [4.574, 1.806, 19.813], [0.69, 6.879, 21.833], [3.147, 3.444, 19.537], [4.752, 1.831, 16.266], [9.792, 5.113, 19.936], [3.446, 8.618, 23.589], [7.404, 6.876, 23.215], [1.264, 5.272, 16.021], [10.07, 5.131, 22.12], [1.962, 5.105, 19.847], [10.04, 10.36, 18.041], [7.399, 3.38, 23.215], [3.411, 6.856, 21.641], [8.318, 6.812, 19.51], [3.256, 10.457, 19.452], [10.07, 8.626, 22.132], [3.405, 10.379, 21.644], [3.406, 3.367, 21.635], [3.444, 5.114, 23.595], [10.071, 1.628, 22.127], [1.004, 1.628, 23.657], [1.001, 5.128, 23.653], [7.402, 10.378, 23.223], [5.61, 8.36, 18.168], [2.014, 1.596, 19.854], [0.682, 3.378, 21.836], [2.155, 10.374, 23.232], [6.255, 8.624, 23.647], [0.684, 10.375, 21.849], [8.368, 3.293, 19.513], [5.85, 1.653, 18.061], [6.249, 5.127, 23.644], [9.646, 6.843, 17.975], [8.691, 5.135, 23.586], [0.506, 5.004, 18.293], [2.565, 6.856, 16.173], [2.257, 0.524, 17.537], [8.153, 9.125, 15.044], [2.154, 6.87, 23.226], [0.461, 8.48, 18.056], [2.009, 8.808, 19.363], [4.814, 1.628, 22.125], [4.832, 10.314, 18.224], [6.252, 1.633, 23.648], [9.836, 1.599, 20.003], [2.505, 2.673, 15.551], [4.822, 8.622, 22.122], [0.642, 1.667, 18.374], [5.93, 10.377, 21.838], [5.959, 8.844, 16.303], [2.154, 3.374, 23.224], [5.936, 6.872, 21.824], [4.521, 5.24, 19.967], [3.737, 7.888, 14.498], [5.905, 4.948, 18.665], [6.418, 0.252, 14.414], [4.878, 6.44, 14.079], [7.326, 5.026, 19.957], [4.001, 7.143, 17.697], [1.253, 3.819, 14.848], [2.798, 10.3, 14.479], [3.085, 0.906, 15.881], [10.218, 2.752, 14.987], [8.325, 6.966, 15.194], [6.667, 6.573, 18.137], [7.328, 8.752, 19.257], [7.333, 1.435, 19.55], [7.121, 5.747, 11.921], [1.899, 3.907, 13.188], [9.773, 8.57, 19.985], [7.376, 9.63, 13.316], [4.007, 3.597, 16.093], [8.999, 7.031, 13.387], [8.542, 3.419, 14.524]]}, "structure_after_r2SCAN": {"cell_angstrom": [10.5, 10.5, 29.0], "elements": "Si Si Si O Si O Si O O O O Si Si Si Si O O Si O Si Si O O Si O Si O O Si O O Si O Si O Si Si O Si Si Si O O O O O O O O Si O O O O Si O O O O O O O O O O O O O O O O O O Hf Hf O O O O O O O O O Hf O O O O O O O O Hf O O O Hf O Hf O O Hf O Hf Hf Hf O O O Hf O O Hf Hf O O Hf O O Hf Hf O O O Hf Hf O O Hf Hf O Hf O O O O Hf Hf O O Hf O O O Ga O Ga O O Ga O Ga O Te O O O O O O Ga Ga O Te", "tags": "101111000111011101011101101001101000010001110000010101001001000001010111211112112111222122212111221211221122222222112222112121111211212112121221111111111111111111111", "positions_angstrom": [[1.858, 7.374, 11.138], [4.583, 10.281, 6.262], [5.664, 5.869, 11.153], [8.344, 2.221, 11.939], [7.031, 10.002, 15.697], [8.323, 4.057, 10.205], [7.96, 3.932, 8.648], [3.571, 0.845, 5.504], [2.392, 4.998, 7.766], [4.463, 9.917, 12.412], [5.807, 6.808, 9.833], [8.052, 7.034, 11.997], [2.43, 1.911, 6.021], [4.773, 0.584, 11.322], [4.33, 3.216, 10.509], [3.595, 0.524, 10.128], [4.439, 0.126, 7.865], [1.595, 4.309, 11.601], [9.932, 1.533, 7.521], [9.182, 3.536, 11.443], [8.03, 0.77, 11.237], [3.928, 5.261, 15.109], [4.771, 2.489, 9.043], [3.335, 9.153, 13.346], [4.586, 2.156, 11.74], [3.667, 1.329, 8.667], [2.886, 6.85, 9.955], [2.744, 3.464, 5.593], [8.448, 7.494, 6.819], [7.002, 8.214, 12.319], [6.419, 0.486, 11.018], [3.612, 7.319, 6.55], [1.352, 5.933, 11.733], [7.721, 10.218, 6.081], [0.664, 5.128, 5.901], [2.115, 6.365, 8.598], [6.062, 6.389, 8.288], [0.237, 3.565, 11.032], [2.249, 4.91, 6.142], [8.604, 1.15, 8.374], [9.87, 1.815, 5.917], [5.384, 4.381, 10.646], [0.652, 8.217, 10.379], [8.906, 7.034, 10.616], [9.361, 3.34, 5.58], [0.924, 1.578, 5.452], [7.606, 2.42, 8.19], [9.434, 7.773, 8.097], [8.337, 8.736, 5.779], [10.075, 7.327, 9.521], [4.711, 6.505, 7.428], [2.808, 3.815, 10.6], [7.852, 10.403, 7.694], [8.795, 10.241, 12.174], [9.651, 4.77, 6.323], [9.295, 4.494, 7.896], [0.561, 6.119, 9.045], [6.132, 10.405, 5.736], [3.072, 6.178, 5.493], [9.158, 4.298, 12.911], [4.128, 8.732, 5.963], [7.008, 7.414, 7.513], [8.808, 6.131, 5.989], [6.715, 4.896, 8.278], [2.352, 7.602, 7.559], [7.319, 0.373, 17.052], [8.712, 0.802, 5.338], [2.37, 8.392, 12.278], [2.51, 1.845, 7.648], [8.909, 0.826, 9.889], [4.567, 6.311, 12.234], [6.563, 6.328, 14.68], [8.6, 1.619, 23.287], [2.994, 6.871, 19.284], [8.482, 10.328, 19.169], [8.706, 4.854, 15.459], [1.193, 8.291, 15.943], [8.569, 3.37, 21.333], [9.687, 3.247, 17.753], [1.668, 3.342, 17.77], [0.915, 8.605, 23.361], [4.405, 8.475, 19.698], [6.816, 3.398, 17.748], [1.573, 6.682, 17.809], [4.724, 5.107, 21.817], [8.603, 8.612, 23.297], [8.567, 10.359, 21.341], [4.308, 3.899, 17.641], [5.844, 3.361, 21.521], [3.354, 1.612, 23.299], [8.572, 6.87, 21.331], [4.489, 1.786, 19.534], [0.599, 6.864, 21.532], [3.055, 3.429, 19.252], [4.752, 1.802, 16.052], [9.707, 5.1, 19.639], [3.355, 8.603, 23.287], [7.313, 6.861, 22.913], [1.158, 5.224, 15.802], [9.979, 5.116, 21.818], [1.886, 5.082, 19.557], [9.987, 10.344, 17.739], [7.308, 3.365, 22.913], [3.32, 6.841, 21.339], [8.239, 6.808, 19.223], [3.158, 10.427, 19.169], [9.98, 8.61, 21.83], [3.314, 10.364, 21.342], [3.315, 3.352, 21.333], [3.353, 5.098, 23.293], [9.98, 1.613, 21.825], [0.913, 1.614, 23.355], [0.91, 5.113, 23.351], [7.311, 10.363, 22.921], [5.533, 8.341, 17.891], [1.929, 1.576, 19.578], [0.592, 3.363, 21.535], [2.064, 10.359, 22.93], [6.164, 8.608, 23.345], [0.593, 10.36, 21.547], [8.295, 3.294, 19.232], [5.79, 1.616, 17.888], [6.158, 5.112, 23.342], [9.569, 6.836, 17.691], [8.6, 5.12, 23.284], [0.436, 4.978, 18.005], [2.478, 6.816, 15.921], [2.189, 0.472, 17.297], [8.284, 9.069, 15.062], [2.063, 6.855, 22.924], [0.388, 8.472, 17.763], [1.924, 8.786, 19.09], [4.723, 1.612, 21.823], [4.744, 10.295, 17.946], [6.161, 1.618, 23.346], [9.753, 1.569, 19.696], [2.474, 2.616, 15.376], [4.731, 8.607, 21.82], [0.563, 1.643, 18.092], [5.839, 10.362, 21.536], [5.935, 8.876, 16.045], [2.064, 3.359, 22.922], [5.845, 6.857, 21.522], [4.45, 5.241, 19.679], [3.741, 7.879, 14.389], [5.83, 4.933, 18.371], [6.713, 0.34, 14.346], [4.883, 6.427, 13.99], [7.239, 5.02, 19.666], [3.927, 7.139, 17.418], [1.186, 3.728, 14.698], [2.758, 10.28, 14.324], [3.085, 0.876, 15.701], [10.171, 2.627, 14.854], [8.297, 6.808, 15.14], [6.602, 6.555, 17.831], [7.228, 8.711, 19.013], [7.241, 1.459, 19.377], [7.101, 5.732, 11.903], [1.9, 3.819, 13.076], [9.679, 8.574, 19.672], [7.615, 9.582, 13.316], [3.982, 3.558, 15.851], [9.011, 6.945, 13.356], [8.505, 3.31, 14.409]]}, "run_times": ["melt and quench of 2 cells with the learned potential PET-MAD, 64 runs (165 atoms): 2,039 to 6,008 s each on 4 vCPUs (AMD EPYC, Intel Xeon).", "r²SCAN relaxation, 128 runs (165 atoms): 120 to 684 s each on 16 vCPUs (AMD EPYC, Intel Xeon).", "HSE06 single point, 4 runs (165 atoms): 611 to 783 s each on 16 vCPUs (AMD EPYC)."]}